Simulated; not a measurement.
{"molecule": "NbF2Cl3", "what": "The cross section and rate for the ionisation of trichlorodifluoroniobium by electrons, with its polarisability, in the gas", "formula": "Cl3F2Nb", "about": "Each species is calculated as one molecule in vacuum, in its lowest form found. Molecules are chosen to fill series, and some have never been made.", "series": ["The ions of MF2Cl3, in the gas", "The ions of NbFₙCl3, in the gas", "The ions of NbF₅₋ₙClₙ, in the gas", "The ions of NbF2Clₙ, in the gas"], "method": {"structure": "The lowest form found of the neutral, a singlet, from starts that the learned potential OrbMol-v2 proposed. It was relaxed in ωB97X-D3(BJ), in PySCF.", "cross_section": "The binary-encounter-Bethe (BEB) model of Kim and Rudd (Phys. Rev. A 50, 3954), a formula with no fitted constant, on the binding and kinetic energies of Hartree–Fock orbitals from PySCF 2.15.1. Those are in def2-TZVP. The level with the largest share (76%) of the orbital that ωB97X-D3(BJ)'s ion lacks is moved to ωB97M-V's vertical ionisation energy, as is any that lies above that, and the others keep Hartree–Fock's energies, which are often too deep. The rates depend strongly on those levels, so they're rougher than the peak. It's the total over all the ions that a collision gives, but leaves out excitation followed by autoionisation. Orbitals of like energies are listed together. Atoms beyond Ne have that basis uncontracted, and SBKJC core potentials, after Huo and Kim (Chem. Phys. Lett. 319, 576). Ionisation from those cores is left out.", "on_G₀W₀'s_levels": "The same sum, on ωB97X-D3(BJ)'s orbitals in that basis, with their binding energies from PySCF's G₀W₀ (density-fitted, by analytic continuation), and with no level moved. Each estimates a band of the photoelectron spectrum, without spin–orbit coupling, though beyond about 20 eV a real band often breaks up into satellites. Levels that DFT puts deeper than 40 eV only keep DFT's energies, and are marked so. A level's make-up is Löwdin's, in the free atoms' orbitals.", "dipole_and_polarisability": "ωB97M-V without its VV10 term, in PySCF, with all electrons in x2c-TZVPPall and diffuse functions. The polarisability is the electronic part alone, from the dipole in small static fields."}, "checks_against_measurements": ["On 1 measured peak cross section of a transition metal's compound, BEB on Hartree–Fock's levels is off by 0.30 Å² (2.0%), but that is too few to judge. BEB on G₀W₀'s levels is off by 9.7%.", "The rates, and the cross sections away from the peak, aren't checked.", "On 23 measured first photoelectron bands of transition metals' compounds (mostly closed shells), G₀W₀ is off by a mean of 0.25 eV (2.6%) and at most 0.7 eV, which passes the limit of 5% that was set beforehand. Their deeper levels aren't checked.", "On 16 measured polarisabilities (of hydrides, halides, three metallocenes and OsO4), ωB97M-V is off by a mean of 0.31 Å³ (3.6%), which passes the limit of 6% that was set beforehand, as do its trends. It had no case like this one, so this counts as unchecked."], "vertical_ionisation_energy_eV": {"ωB97M-V": 12.37, "PBE0-D3(BJ)": 11.99, "r²SCAN-D4": 11.6, "B2GP-PLYP-D3(BJ)": 12.29, "CCSD(T)": 12.35}, "Hartree–Fock_orbitals_[binding_eV,kinetic_eV,electrons]": [[13.5, 23.7, 2], [13.7, 31.2, 4, "moved to the ionisation energy"], [14.0, 24.9, 6], [15.9, 27.4, 6], [17.9, 83.3, 6], [18.9, 71.2, 4], [20.5, 78.9, 2], [30.5, 16.2, 6], [41.7, 107.0, 2], [43.3, 104.4, 2], [51.9, 46.7, 6], [81.4, 31.4, 2], [715.8, 1013.4, 4]], "BEB_cross_section_Å²": {"15 eV": 0.741, "20 eV": 3.5, "30 eV": 8.04, "50 eV": 12.1, "70 eV": 13.4, "100 eV": 13.4, "200 eV": 11.2, "500 eV": 6.81, "1000 eV": 4.19}, "its_peak": {"eV": 85, "Å²": 13.5}, "BEB_rate_coefficient_for_Maxwellian_electrons_m³_per_s": {"kT = 2 eV": {"value": 1.1e-16, "with_the_methods'_highest_and_lowest_ionisation_energies": [1.1e-16, 1.4e-16]}, "kT = 3 eV": {"value": 1.3e-15, "with_the_methods'_highest_and_lowest_ionisation_energies": [1.3e-15, 1.6e-15]}, "kT = 5 eV": {"value": 1.2e-14, "with_the_methods'_highest_and_lowest_ionisation_energies": [1.2e-14, 1.3e-14]}, "kT = 10 eV": {"value": 7.7e-14, "with_the_methods'_highest_and_lowest_ionisation_energies": [7.7e-14, 8.1e-14]}}, "on_G₀W₀'s_levels": {"G₀W₀_levels_[binding_eV,kinetic_eV,electrons,make-up]": [[12.6, 36.7, 4, "81% Cl 3p"], [12.7, 24.5, 4, "98% Cl 3p"], [12.9, 28.2, 4, "93% Cl 3p"], [14.5, 30.8, 4, "63% Cl 3p, 28% Nb 4d"], [14.6, 26.9, 2, "82% Cl 3p"], [15.1, 90.4, 2, "95% F 2p"], [15.3, 77.7, 4, "90% F 2p"], [16.3, 65.8, 4, "68% F 2p, 23% Nb 4d"], [17.4, 79.2, 2, "79% F 2p"], [25.7, 16.3, 6, "89% Cl 3s"], [35.4, 110.2, 2, "93% F 2s"], [36.5, 105.4, 2, "85% F 2s"], [46.0, 45.8, 6, "95% Nb 4p", "DFT's"], [71.2, 31.3, 2, "97% Nb 4s", "DFT's"], [674.2, 1012.9, 4, "100% F 1s", "DFT's"]], "BEB_cross_section_Å²": {"15 eV": 1.14, "20 eV": 4.74, "30 eV": 9.88, "50 eV": 14.4, "70 eV": 15.6, "100 eV": 15.6, "200 eV": 12.8, "500 eV": 7.73, "1000 eV": 4.74}, "its_peak": {"eV": 82, "Å²": 15.8}, "BEB_rate_coefficient_for_Maxwellian_electrons_m³_per_s": {"kT = 2 eV": 1.6e-16, "kT = 3 eV": 1.9e-15, "kT = 5 eV": 1.6e-14, "kT = 10 eV": 9.5e-14}, "agreement": "Its first level, at 12.55 eV, is 1% above ωB97M-V's vertical ionisation energy without its spin–orbit shift. Its peak is 16% above that on Hartree–Fock's levels, and its rate at kT = 3 eV is 39% above theirs."}, "in_ωB97M-V": {"dipole_moment_D": 0.01, "mean_polarisability_Å³": 13.0}, "atoms_in_ωB97X-D3(BJ)_Å": "Nb 0.000 0.000 0.000; F 0.326 -1.000 -1.539; F -0.319 1.002 1.539; Cl 2.217 0.081 0.412; Cl -1.244 -1.687 0.836; Cl -0.970 1.609 -1.250", "run_times": ["ωB97X-D3(BJ) relaxations of a neutral species, with its vibrations, and its single points in four functionals and with spin–orbit coupling, and its ions at that structure, its Hartree–Fock orbitals and its dipole in small fields, in PySCF (6 atoms): 1,292 s on 8 vCPUs (Intel Xeon).", "ωB97X-D3(BJ) single points of a neutral and its cation, with the neutral's Hartree–Fock orbitals and G0W0 levels, in PySCF (6 atoms): 218 s on 4 vCPUs (AMD EPYC)."]}